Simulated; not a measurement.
{"formula": "LaAs2P3", "space_group": "P2_1/m", "property": "point defect", "of": {"defect": "P vacancy", "site": ["P", "2e", 0.2837, 0.25, 0.9325]}, "method": {"name": "HSE06 supercell at one k-point, with the atoms held where r²SCAN left them after a search in PBEsol, and corrected for its size", "program": "VASP 6.6.1, with our DFT code for the band gap and the permittivities, and pydefect 0.10.1 for the correction", "known_error": "Seven anion vacancies' levels were 0.5 eV from measured ones on average; those tests had no host whose gap r²SCAN closes."}, "caution": "Some of these results are doubtful; see the notes after them.", "structure": {"cell": {"a": 4.967, "b": 9.854, "c": 5.771, "beta": 107.26}, "sites": [["La", "2e", 0.0807, 0.25, 0.3861], ["As", "4f", 0.2785, 0.5517, 0.3778], ["P", "2e", 0.2837, 0.25, 0.9325], ["P", "4f", 0.3841, 0.593, 0.0219]], "relaxed_in": "r²SCAN", "starting_structure": "a calculated one, made by putting other elements into a structure from the Materials Project or the Crystallography Open Database and relaxing it with the learned potential PET-OMat"}, "values": {"host_band_gap_eV": 0.09, "stable_charges": [0, -1], "transition_levels": [{"charges": "0/-1", "above_valence_band_eV": 0.02, "below_conduction_band_eV": 0.07, "kind": "shallow acceptor"}]}, "ground_state": {"method": "r²SCAN", "program": "our DFT code", "energy_above_hull_meV_per_atom": 11, "magnetic_order": "none"}, "notes_on_the_results": {"notes": ["Charges from +3 to −1 were calculated, in a supercell of 48 atoms whose images lie 9.9 Å apart. There, at one mean-value k-point, away from Γ, VASP relaxed twelve defect structures with PBEsol, and then, with r²SCAN, the best at each charge that the defect held. A relaxation stops, often at its first step in the second functional, once it is predicted to gain under 4 meV more in the first or 8 meV in the second, and that gain is counted. One that runs out of steps may have up to 50 meV left. The size correction (after Kumagai and Oba) uses a static permittivity of 15 to 20 by axis, from our DFT code's perturbation theory with r²SCAN. That functional gives this crystal next to no gap, so the permittivity is a rough one, from a coarse k-mesh that avoids the points of high symmetry, and with the response to a field in HSE06. Of two sites it is on the one that is lowest at a charge of +3, by 0.13 eV in PBEsol. Its other charges were started only there, and on another site its levels may differ.", "VASP then ran HSE06 on two of the defect's structures and on the perfect cell, with the atoms held. Those are the states that were stable in r²SCAN or might become so, and the hybrid hasn't tested any other charge. The valence-band top is the perfect cell's highest level, moved by r²SCAN's step from its k-point to the true top, and the gap of 0.1 eV is HSE06's by our DFT code.", "As the Fermi level rises through the gap, the defect's charge goes from 0 to −1. (0/−1) is shallow: no deeper state of its hole was found, and a hydrogen-like model with a calculated band mass of 0.45 free-electron masses binds it by roughly 0.019 eV. No positive state was found to be stable in the gap.", "Counting from the valence-band top, the study from r²SCAN's energies, in the same gap, has (0/−1) shallow, about 0.019 eV from the valence-band top by a hydrogen-like model.", "At a charge of −1, its 2 nearest P (at first 2.22 Å away) move about 0.25 Å inwards.", "In HSE06 some of the charge is in a band at a charge of 0, so that state is left out.", "Much of the conduction-band bottom lies on La, whose 4f levels r²SCAN misplaces, so the defect's levels are less sure than usual.", "These further numbers aren't settled. A state at a charge of 0 isn't counted, since some of the charge is in a band. If it is counted, then by HSE06's own states, at 0 and −1, (0/−1) lies 0.00 eV above the valence-band top. The energy of so spread a hole depends on the cell. At its one k-point, the perfect crystal's highest filled level lies 0.26 eV below the valence-band top, and the hole gains up to 0.12 eV by exchange with itself.", "With so narrow a gap in r²SCAN the bands are far from parabolic, so the band mass is rough, and so is a shallow level's depth.", "A shallow level's depth isn't the hybrid's own, since the model takes its mass and permittivity from the study in r²SCAN. The level (0/−1) lies so near the conduction-band bottom that the charge −1 may not be stable.", "In r²SCAN the crystal's bands meet or nearly do, so its step to the valence-band top is rough.", "The remaining notes are on the crystal's structure and ground state.", "The ground state's bands, in r²SCAN, touch or overlap only slightly, and that functional can close a real gap."]}, "run_times": {"this_property": ["Our DFT code, r²SCAN single point (12 atoms, 40 k-points): 13 s on 4 vCPUs (Intel Xeon Platinum 8259CL).", "Our DFT code, HSE06 single point with band energies, 2 runs (12 atoms, 72 k-points): 3.0 min (bands at 5 k-points) and 4.8 min (bands at 4 k-points) on 16 vCPUs (AMD EPYC).", "Our DFT code, r²SCAN single point with band energies (12 atoms, 90 k-points, bands at 4 k-points): 10 s on 4 vCPUs (AMD EPYC 9R45).", "Our DFT code, r²SCAN DFPT permittivity and Born charges with their ground state (12 atoms, 40 k-points): 28 min on 4 vCPUs (Intel Xeon Platinum 8259CL).", "Our DFT code, HSE06 DFPT permittivity and Born charges with their ground state (12 atoms, 40 k-points): 54 min on 32 vCPUs (Intel Xeon).", "Our DFT code, r²SCAN DFPT Γ-point phonons with their ground state (12 atoms, 40 k-points): 45 min on 4 vCPUs (Intel Xeon 6975P-C).", "pydefect, finite-size charge corrections, 12 runs: 2 to 3 s each on 4 vCPUs, summing to 28 s.", "Its runs, timed or not, include those on the perfect crystal, and the semilocal search for the defect's structures."]}}